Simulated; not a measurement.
{"formula": "SrAg4Al9", "space_group": "I4/mcm", "property": "orbital make-up of the electronic states", "method": {"name": "r²SCAN, with Löwdin's projections of the states", "program": "our DFT code", "known_error": "In our tests on 61 crystals, our DFT code and VASP agreed within 0.05 eV on a centre and 1 point on a share nine times in ten, but another choice of orbitals often changes a share by 10 to 60% of itself, and typically moves a centre by 0.1 eV, or by 0.3 for an early metal's d and 0.7 for a metal's p."}, "notes": ["Our DFT code projects the states on free atoms' orbitals, made orthogonal by Löwdin's method, and our own script averages over energy, so counts and shares are approximate.", "A shell's centre is the mean energy of the middle 80% of its filled states, over all its element's atoms, and its marks are the means around their 10% and 90% points. Its count includes its share of the bonds, so a formally empty shell has one too.", "Energies are from the Fermi level, and states are counted down to −12 eV, or −17 for Al 3p. A shell may have gaps between its marks, so its centre is a mean and needn't be a level. Weight in a distant band can pull a mark far out, and the centre too.", "Densities of states are of both spins, and are converged to about 5%, except beside narrow peaks and in dips. Those at the Fermi level are averaged over about 0.1 eV, so beside a steep edge they take in its tail.", "The empty d shell of Sr is projected on for the shares, and not for the counts.", "The d shell of Sr is wide enough to take in part of the neighbours' states, so its weight at the Fermi level can be too high."], "caution": "Some of these results are doubtful; see the notes after them.", "structure": {"cell": {"a": 8.888, "c": 13.098}, "sites": [["Sr", "4a", 0, 0, 0.25], ["Ag", "16l", 0.1748, 0.6748, 0.1245], ["Al", "4d", 0, 0.5, 0], ["Al", "16k", 0.0667, 0.2036, 0], ["Al", "16l", 0.1217, 0.6217, 0.3224]], "relaxed_in": "r²SCAN", "starting_structure": "a calculated one from the Alexandria database"}, "values": {"filled_shells": {"Ag 4d": {"electrons_per_atom": 9.7, "centre_eV": -6.3, "lower_mark_eV": -7.2, "upper_mark_eV": -5.0}, "Al 3p": {"electrons_per_atom": 2.4, "centre_eV": -4.26, "lower_mark_eV": -8.4, "upper_mark_eV": -1.1}}, "states_at_the_fermi_level_per_eV_per_atom": 0.4, "mean_states_per_eV_per_atom_in_ranges_from_the_fermi_level": {"−1.5 to 0 eV": 0.26, "−0.3 to 0 eV": 0.3, "0 to 0.3 eV": 0.39, "0 to 1.5 eV": 0.41}, "shares_at_the_fermi_level_percent": {"Al 3p": 42, "Ag 4d": 7, "Sr 4d": 6, "the rest": 45}, "states_at_the_fermi_level_per_eV_per_atom_of_its_element": {"Sr 4d": 0.35, "Ag 4d": 0.096, "Al 3p": 0.26}}, "ground_state": {"method": "r²SCAN", "program": "our DFT code", "energy_above_hull_meV_per_atom": 37, "magnetic_order": "none"}, "notes_on_the_results": {"notes": ["Within 1.5 eV of the Fermi level the density of states, per eV and atom and averaged over about 0.1 eV, is highest (0.49) at the upper end of that range. Within 1.5 eV of the Fermi level it is lowest (0.18) at −1.45 eV.", "The rest of the states lies in shells that aren't named, such as most elements' outer s, or in no orbital, as between the atoms. At the Fermi level it is so large that the named shells are a poor description. Most metals' empty p shells aren't projected on, so their neighbours' counts and shares take in part of that weight."]}, "run_times": {"this_property": ["Our DFT code, r²SCAN single point with density of states, 2 runs (28 atoms, 6×6×6 k-mesh, 10×10×10 k-mesh for the density of states): 39 to 48 s each on 16 vCPUs (AMD EPYC).", "Of these, the runs added for the analysis of the shells (methods run: r²SCAN) used 13 vCPU-minutes.", "Of these, the runs added for the analysis of the Fermi level (methods run: r²SCAN) used 10 vCPU-minutes.", "A calculation may also rest on runs that weren't added for it."]}}